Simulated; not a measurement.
{"formula": "ScMn2", "space_group": "Cmcm", "property": "magnetic ordering temperature, exchange couplings and magnons", "method": {"name": "r²SCAN linear response, with a classical Monte Carlo", "program": "The DFT code and UppASD 6.0.2"}, "notes": ["The spins are turned slightly, with all the electrons free to relax, and the energy is mapped on E = −Σ J e·e over pairs of unit vectors, so a positive J favours parallel spins.", "The Curie–Weiss temperature is much rougher than an ordering temperature, and can have the wrong sign where couplings compete.", "A coupling's neighbours are the number of such pairs that an atom of its first site has, on average.", "An element's sites are numbered as they come in the structure.", "The remaining notes are on the crystal's structure and ground state.", "A non-collinear magnetic order, of which none was calculated, may be lower.", "r²SCAN can give a metal moments that are too large, or that the real one lacks, and can choose the wrong order.", "r²SCAN's large moments on Mn made several metals' volumes over 5% too large in our tests."], "caution": "Some of these results are doubtful; see the notes after them.", "structure": {"cell": {"a": 5.269, "b": 8.97, "c": 8.496}, "sites": [["Sc", "8f", 0, 0.3296, 0.0634], ["Mn", "4a", 0, 0, 0], ["Mn", "4c", 0, 0.8121, 0.25], ["Mn", "8g", 0.2488, 0.5684, 0.25]], "relaxed_in": "r²SCAN", "starting_structure": "a calculated one from the Materials Project"}, "values": {"curie_temperature_K": 858, "mean_field_temperature_K": 1650, "curie_weiss_temperature_K": -1180, "model_keeps_the_order": true, "magnon_bandwidth_meV": 515, "mean_spins_with_what_they_induce_μB": {"Mn1": 2.44, "Mn2": 2.5, "Mn3": 2.53}, "chief_couplings": [{"pair": "Mn2–Mn3", "distance_Å": 2.55, "neighbours": 2, "spins": "opposed", "J_meV": -123.7}, {"pair": "Mn2–Mn3", "distance_Å": 2.65, "neighbours": 2, "spins": "opposed", "J_meV": -55.6}, {"pair": "Mn1–Mn3", "distance_Å": 2.58, "neighbours": 4, "spins": "opposed", "J_meV": -108.8}, {"pair": "Mn3–Mn3", "distance_Å": 2.62, "neighbours": 1, "spins": "parallel", "J_meV": -28.8}, {"pair": "Mn3–Mn3", "distance_Å": 2.65, "neighbours": 1, "spins": "parallel", "J_meV": 87.0}, {"pair": "Mn1–Mn2", "distance_Å": 2.71, "neighbours": 2, "spins": "parallel", "J_meV": 16.5}, {"pair": "Mn1–Mn2", "distance_Å": 4.39, "neighbours": 4, "spins": "parallel", "J_meV": 19.5}, {"pair": "Mn1–Mn1", "distance_Å": 4.25, "neighbours": 2, "spins": "parallel", "J_meV": -29.1}]}, "ground_state": {"method": "r²SCAN", "program": "dft", "energy_above_hull_meV_per_atom": 7, "magnetic_order": "ferrimagnetic"}, "notes_on_the_results": {"notes": ["In this calculation it is a metal.", "All of one atom's couplings add up to: Mn1 +468, Mn2 +371, Mn3 +429 meV. In such a sum each counts as positive where it favours this order. The model fades them out between 12 and 24 Å, and each sum is of the faded ones, though the chief couplings are given whole. In the model, parallel spins lie 365 meV per spin above this order, with the structure held.", "In the model this order is stable against every small turn, so no spiral, canting or other order lies lower.", "Couplings that oppose this order cancel 33% of those that favour it. The Monte Carlo's figure is sensitive to errors in that share.", "The magnons are from linear spin-wave theory without anisotropy, and long waves travel at 77 km/s in the fastest direction and 61 in the slowest. The higher magnons would be broadened by the electrons' spin flips.", "The response is on a k-mesh of 500 points, with a smearing of 0.1 eV.", "A metal's distant couplings converge slowly. In our test on 142 metals of up to 16 atoms, by the force theorem, a k-mesh 1.5 times as fine, with the couplings faded out by 36 Å, changed the mean-field temperature by a median 1%. It changed those stiffnesses and magnon speeds that we would give as values by a median 3%, and one in ten by over 14%, and it reversed the order's stability against small turns in 9 of the metals.", "The remaining notes are on the crystal's structure and ground state.", "The crystal's relaxation began in space group P6_3/mmc with 12 atoms in the primitive cell, and didn't keep that symmetry.", "The crystal lies 7 meV per atom above another structure of this formula, one built by analogy with a form of ScFe₂, in space group Fd-3m.", "Its opposed Mn moments are equal, as in an antiferromagnet, and it counts as ferrimagnetic only because no symmetry relates their sites.", "Against the structure on which the magnetic orders were first compared, the lowest one's relaxation strains the crystal by up to 3.5% and shifts atoms by up to 0.16 Å."]}, "run_times": {"this_property": ["r²SCAN single point (12 atoms, 96 k-points, spin-polarised, light settings): 22 s on 4 vCPUs (AMD EPYC).", "r²SCAN single point with exchange couplings (12 atoms, 500 k-points, spin-polarised): 20 min on 16 vCPUs (Intel Xeon).", "UppASD, classical Heisenberg Monte Carlo temperature scan with the model's ground state and spin waves (8 spins and 9,186 couplings per cell, supercells of some thousands of spins): 8.1 min on 4 vCPUs (AMD EPYC).", "Together these used 5.8 vCPU-hours."]}}